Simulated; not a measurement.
{"formula": "YPdPt2", "space_group": "P4/mmm", "property": "surface energy and work function", "of": {"face": "(0 0 1)", "terminations": ["YPd, with 2 Pt at 2.08 Å beneath it as cut", "2 Pt, with YPd at 2.08 Å beneath it as cut"]}, "method": {"name": "r²SCAN on a slab", "program": "dft", "known_error": "In our r²SCAN tests, work functions were 0.2 eV too low on average and up to 0.7 (37 faces of 16 crystals), and five elements' mean surface energies within 21% of measurement; compounds' are untested."}, "notes": ["The surface stress is rough: in our test on one face of a metal, it went from 0.8 to 1.9 N/m with the mesh and the thickness.", "The cut breaks 24.2 Pd–Pt (2.91 Å) and 24.2 Y–Pt (2.91 Å) bonds per nm², for the two new faces together.", "The slab's two sides differ, so its energy and stress are their means, and any pair of numbers is in the order of the terminations.", "The slab is bare and stoichiometric. A learned potential (PET-OMat) chose its cut and starting positions, from which r²SCAN relaxed it, with its middle held. A reconstruction may have been missed, and no other thickness was tried.", "The values leave out spin–orbit coupling."], "structure": {"cell": {"a": 4.066, "c": 4.159}, "sites": [["Y", "1a", 0, 0, 0], ["Pd", "1c", 0.5, 0.5, 0], ["Pt", "2e", 0, 0.5, 0.5]], "relaxed_in": "r²SCAN", "starting_structure": "a calculated one from the Alexandria database", "slab": {"atoms": 16, "thickness_A": 16.6, "surface_cell": {"a": 4.07, "b": 4.07, "gamma": 90.0}}}, "values": {"mean_surface_energy_J_per_m2": 1.91, "work_function_eV": [3.69, 5.29], "mean_tensile_surface_stress_averaged_over_directions_N_per_m": 1.6, "outer_atoms_move_out_from_slab_middle_A": [{"Y": -0.02, "Pd": -0.13}, {"Pt": -0.07}]}, "ground_state": {"method": "r²SCAN", "program": "dft", "energy_above_hull_meV_per_atom": 0, "magnetic_order": "none"}, "notes_on_the_results": {"notes": ["Another cut of this face gives 2.07 J/m²."]}, "run_times": {"this_property": ["The learned potential PET-OMat, first guess at the structure, which DFT may not use (4 atoms): 8 s on 4 vCPUs (AMD EPYC).", "The learned potential PET-OMat, screening and relaxations of candidate slabs, 3 runs (at most 112 atoms): from 22 s (1 face) to 61 s (13 faces) on 16 vCPUs (Intel Xeon), summing to 1.9 min.", "r²SCAN relaxation in a fixed cell, 5 runs (cell with vacuum): from 17 s (16 atoms, 81 k-points, 4 steps) to 40 s (32 atoms, 49 k-points, 4 steps) on 16 vCPUs (AMD EPYC), summing to 2.2 min.", "r²SCAN single point, 6 runs: from 12 s (8 atoms, 1,600 k-points) to 46 s (32 atoms, 100 k-points, cell with vacuum) on 16 vCPUs (AMD EPYC), summing to 2.9 min.", "r²SCAN single point, 4 runs: from 9 s (4 atoms, 3,136 k-points) to 63 s (4 atoms, 2,800 k-points) on 4 vCPUs (AMD EPYC), summing to 2.1 min.", "Together these used 2.0 vCPU-hours.", "These runs were for 5 cuts of its faces together."]}}